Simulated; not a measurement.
{"series": "Zr on As's site in different crystals", "what_changes": "the host, in order of its band gap", "about": "These values are gathered from the members' own records, and the series may have further members that aren't given here. A pair of members is compared in the methods that have both. The methods disagree on it if two put it in opposite orders, each by more than any stated margin, and it's otherwise too close to tell if one is within that margin. Signs are counted likewise. A percentage is null where the mean size is within the margin. Agreement between methods doesn't show that they're right.", "quantities": [{"quantity": "the donor level, at which it stops being positive, in eV below the conduction-band bottom", "methods_and_checks": ["Each member is one guest atom in a supercell at one k-point, corrected for the cell's size, and usually by a larger cell in r²SCAN, which in narrow gaps has four. With VASP its structures were searched for in PBEsol and relaxed in r²SCAN, with rVV10 where that is named. The hybrids HSE06 and DD-RSH-CAM, in our DFT code, start mainly from those and from each other's, and r²SCAN's levels are set against HSE06's band edges, so the three aren't independent. Spin–orbit coupling is left out. Where an element has several sites, members may be on different ones. A value that isn't settled is left out, and the members' own records have further doubts. On 104 measured levels r²SCAN was 14% of the gap off on average, which passed our mark. It missed on 3d metals on a site and in Ge. On 105 measured levels HSE06 was 13% of the gap off on average, which passed our mark. It missed on 3d metals on a site, on interstitials and in Ge. On 98 measured levels DD-RSH-CAM was 16% of the gap off on average, which passed our mark. It missed on 3d metals on a site, on interstitials, in Ge, on single acceptors, on interstitial hydrogen and on 3d metals. The tests of the method as it's run here weren't blind: the calculation, and our rules for which values count, were refined after results on those cases had been seen, though nothing was fitted to them. In earlier blind tests against measurement, all three passed our mark on hydrogen and missed it on single donors, and r²SCAN passed it on 3d metals and missed it on single acceptors. A level in the gap is never negative, so the tally of signs says nothing here."], "members": [{"member": "As2Te3 (C2/m)", "note": "It is (+1/−1) in r²SCAN+rVV10. It is (+1/−3) in HSE06. It isn't settled in DD-RSH-CAM.", "r²SCAN+rVV10": 0.03, "HSE06": 0.06}, {"member": "As2Se3 (C2/m)", "note": "It is (+1/−1) in each method.", "r²SCAN+rVV10": 0.26, "HSE06": 0.2, "DD-RSH-CAM": 0.15}], "agreement": {"margin": 0.05, "all methods": {"on_each_member's_sign": {"agree": 1, "disagree": 0, "too_close_to_tell": 1}, "on_each_pair's_order": {"agree": 1, "disagree": 0}}, "HSE06 against r²SCAN+rVV10": {"on_each_member's_sign": {"agree": 1, "disagree": 0, "too_close_to_tell": 1}, "on_each_pair's_order": {"agree": 1, "disagree": 0}, "mean_difference": -0.015, "mean_absolute_difference_as_percent_of_the_mean_size": 31.0, "mean_absolute_difference_in_changes_between_members_as_percent_of_their_mean_size": 39.1}}}, {"quantity": "the acceptor level, at which it turns negative, in eV above the valence-band top", "methods_and_checks": ["Each member is one guest atom in a supercell at one k-point, corrected for the cell's size, and usually by a larger cell in r²SCAN, which in narrow gaps has four. With VASP its structures were searched for in PBEsol and relaxed in r²SCAN, with rVV10 where that is named. The hybrids HSE06 and DD-RSH-CAM, in our DFT code, start mainly from those and from each other's, and r²SCAN's levels are set against HSE06's band edges, so the three aren't independent. Spin–orbit coupling is left out. Where an element has several sites, members may be on different ones. A value that isn't settled is left out, and the members' own records have further doubts. On 104 measured levels r²SCAN was 14% of the gap off on average, which passed our mark. It missed on 3d metals on a site and in Ge. On 105 measured levels HSE06 was 13% of the gap off on average, which passed our mark. It missed on 3d metals on a site, on interstitials and in Ge. On 98 measured levels DD-RSH-CAM was 16% of the gap off on average, which passed our mark. It missed on 3d metals on a site, on interstitials, in Ge, on single acceptors, on interstitial hydrogen and on 3d metals. The tests of the method as it's run here weren't blind: the calculation, and our rules for which values count, were refined after results on those cases had been seen, though nothing was fitted to them. In earlier blind tests against measurement, all three passed our mark on hydrogen and missed it on single donors, and r²SCAN passed it on 3d metals and missed it on single acceptors. A level in the gap is never negative, so the tally of signs says nothing here."], "members": [{"member": "As2Te3 (C2/m)", "note": "It is (+1/−1) in r²SCAN+rVV10. It is (+1/−3) in HSE06. It isn't settled in DD-RSH-CAM.", "r²SCAN+rVV10": 0.73, "HSE06": 0.67}, {"member": "As2Se3 (C2/m)", "note": "It is (+1/−1) in each method.", "r²SCAN+rVV10": 0.8, "HSE06": 0.82, "DD-RSH-CAM": 0.78}], "agreement": {"margin": 0.05, "all methods": {"on_each_member's_sign": {"agree": 2, "disagree": 0}, "on_each_pair's_order": {"agree": 1, "disagree": 0}}, "HSE06 against r²SCAN+rVV10": {"on_each_member's_sign": {"agree": 2, "disagree": 0}, "on_each_pair's_order": {"agree": 1, "disagree": 0}, "mean_difference": -0.02, "mean_absolute_difference_as_percent_of_the_mean_size": 5.2, "mean_absolute_difference_in_changes_between_members_as_percent_of_their_mean_size": 114.3}}}, {"quantity": "formation energy from the elements at 0 K, with the Fermi level in mid-gap, in eV", "methods_and_checks": ["The guest comes from its element at 0 K, and any atom that it replaces returns to its own, so no compound limits their chemical potentials. The Fermi level is in the middle of HSE06's gap, and each method has its own lowest charge there. The elements have r²SCAN's structures and magnetic orders in each method, but for weak moments and moves worth under 0.05 eV, and any change that r²SCAN found in a larger supercell is added in each. Unless it's noted otherwise, the r²SCAN and rev-vdW-DF2 values are VASP's, shifted by our DFT code's difference from it on single points in r²SCAN. The HSE06 value comes from the same code and supercells as its levels, with no dispersion forces. The rev-vdW-DF2 value comes from single points in VASP on r²SCAN's structures and spins, at each charge within 0.5 eV of the lowest in r²SCAN. HSE06's and rev-vdW-DF2's formation energies haven't been checked against measurements."], "members": [{"member": "As2Te3 (C2/m)", "note": "HSE06's value rests on elemental Zr, and a hybrid is poorly suited to a metal with partly filled d bands.", "r²SCAN+rVV10": -2.68, "HSE06": -2.84, "rev-vdW-DF2": -2.16}, {"member": "As2Se3 (C2/m)", "note": "HSE06's value rests on elemental Zr, and a hybrid is poorly suited to a metal with partly filled d bands.", "r²SCAN+rVV10": -3.94, "HSE06": -4.1, "rev-vdW-DF2": -3.36}], "agreement": {"margin": 0.1, "all methods": {"on_each_member's_sign": {"agree": 2, "disagree": 0}, "on_each_pair's_order": {"agree": 1, "disagree": 0}}, "HSE06 against r²SCAN+rVV10": {"on_each_member's_sign": {"agree": 2, "disagree": 0}, "on_each_pair's_order": {"agree": 1, "disagree": 0}, "mean_difference": -0.16, "mean_absolute_difference_as_percent_of_the_mean_size": 4.8, "mean_absolute_difference_in_changes_between_members_as_percent_of_their_mean_size": 0.0}, "rev-vdW-DF2 against r²SCAN+rVV10": {"on_each_member's_sign": {"agree": 2, "disagree": 0}, "on_each_pair's_order": {"agree": 1, "disagree": 0}, "mean_difference": 0.55, "mean_absolute_difference_as_percent_of_the_mean_size": 16.6, "mean_absolute_difference_in_changes_between_members_as_percent_of_their_mean_size": 4.8}}}]}